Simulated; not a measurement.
{"formula": "Ba2PCl", "space_group": "R-3m", "property": "Seebeck coefficient against doping and temperature", "of": {"carriers": "electrons"}, "method": {"name": "Boltzmann equation at a constant relaxation time, on r²SCAN's bands with spin–orbit coupling and without rVV10", "program": "The DFT code and BoltzTraP2 26.3.1", "known_error": "In our only tests with gaps over 1 eV in r²SCAN, on three oxides and TiCoSb, whose gaps reach 2.2 eV, it fell short of all 14 measured coefficients, typically by a third."}, "notes": ["BoltzTraP2 interpolated the bands from 173 k-points that symmetry leaves distinct, and misses further points near the edges by about 1 meV.", "Each mass is that of one parabolic band with as many electrons and the same conductivity or Seebeck coefficient. Those are of the electrons alone, and count the undoped crystal's own among them.", "The values without an axis are for grains of all orientations side by side.", "While one sign of carrier conducts, the coefficient depends on how the relaxation time changes with energy, and not on its length. The second set of values has scattering in proportion to the density of states, which in doped crystals missed measurements by more, nearly always falling short, and sometimes had the wrong sign.", "The highest power factor is sought among the dopings of 10¹⁷ to 10²¹ per cm³ that give the coefficient the carriers' own sign, and leave the Fermi level within 0.5 eV of the gap.", "Doping only moves the Fermi level in the static crystal's bands, which is crude at 10²¹ per cm³. Phonon drag and polarons are left out, and whether the crystal can be so doped or so heated isn't calculated.", "The remaining notes are on the crystal's structure and ground state.", "The gap in r²SCAN+rVV10 is typically 20 to 30% too narrow, by our tests."], "values": {"net_doping_per_cm3": [1e+18, 1e+19, 1e+20, 1e+21], "seebeck_coefficient_microvolt_per_K": {"300 K": [-510, -314, -136, -35], "600 K": [-601, -403, -213, -70], "900 K": [-651, -456, -263, -100]}, "seebeck_coefficient_with_scattering_by_density_of_states_microvolt_per_K": {"300 K": [-461, -267, -101, -21], "600 K": [-553, -356, -170, -44], "900 K": [-604, -408, -216, -66]}, "seebeck_coefficient_by_axis_microvolt_per_K": {"a": {"300 K": [-510, -314, -136, -36], "600 K": [-601, -404, -213, -70], "900 K": [-651, -457, -263, -100]}, "c": {"300 K": [-510, -314, -136, -35], "600 K": [-600, -403, -212, -69], "900 K": [-652, -456, -262, -99]}}, "conductivity_over_relaxation_time_1e18_per_ohm_m_s": {"300 K": [0.058, 0.58, 5.7, 53], "600 K": [0.057, 0.57, 5.6, 53], "900 K": [0.056, 0.55, 5.5, 52]}, "conductivity_over_relaxation_time_by_axis_1e18_per_ohm_m_s": {"a": {"300 K": [0.057, 0.57, 5.7, 52], "600 K": [0.056, 0.56, 5.5, 52], "900 K": [0.056, 0.55, 5.4, 52]}, "c": {"300 K": [0.06, 0.6, 5.9, 54], "600 K": [0.058, 0.58, 5.8, 54], "900 K": [0.058, 0.57, 5.6, 53]}}, "undoped_seebeck_coefficient_microvolt_per_K": {"900 K": -736}, "undoped_seebeck_coefficient_with_scattering_by_density_of_states_microvolt_per_K": {"900 K": -774}, "undoped_seebeck_coefficient_by_axis_microvolt_per_K": {"a": {"900 K": -704}, "c": {"900 K": -799}}, "undoped_conductivity_over_relaxation_time_1e18_per_ohm_m_s": {"900 K": 0.0077}, "undoped_conductivity_over_relaxation_time_by_axis_1e18_per_ohm_m_s": {"a": {"900 K": 0.0078}, "c": {"900 K": 0.0077}}, "undoped_carriers_of_each_sign_per_cm3": {"900 K": 1.3e+17}, "fermi_level_above_the_conduction_band_bottom_eV": {"300 K": [-0.09, -0.03, 0.06, 0.3], "600 K": [-0.23, -0.11, 0.03, 0.29], "900 K": [-0.4, -0.22, -0.02, 0.28]}, "conductivity_mass_in_electron_masses": {"300 K": [0.48, 0.48, 0.49, 0.53], "600 K": [0.5, 0.5, 0.5, 0.54], "900 K": [0.51, 0.51, 0.51, 0.54]}, "seebeck_mass_in_electron_masses": {"300 K": [1.1, 1.1, 1.1, 1.2], "600 K": [1.1, 1.2, 1.2, 1.2], "900 K": [1.2, 1.2, 1.2, 1.2]}, "highest_power_factor_over_relaxation_time_1e10_W_per_m_K2_s": {"300 K": 11, "600 K": 30, "900 K": 54}, "doping_at_that_power_factor_per_cm3": {"300 K": 1e+20, "600 K": 3e+20, "900 K": 6e+20}, "seebeck_coefficient_at_that_power_factor_microvolt_per_K": {"300 K": -131, "600 K": -132, "900 K": -131}, "gap_of_these_bands_eV": 1.36}, "structure": {"cell": {"a": 4.644, "c": 22.351}, "sites": [["Ba", "6c", 0, 0, 0.2579], ["P", "3a", 0, 0, 0], ["Cl", "3b", 0, 0, 0.5]], "relaxed_in": "r²SCAN+rVV10", "starting_structure": "a measured one from the Crystallography Open Database"}, "ground_state": {"method": "r²SCAN+rVV10", "program": "dft", "energy_above_hull_meV_per_atom": 0, "magnetic_order": "none"}, "notes_on_the_results": {"notes": ["The bands have a gap of 1.36 eV, against a gap of 1.38 eV without spin–orbit coupling.", "Within 0.3 eV of their bottom, the conduction bands have minima at the zone-boundary point k = (0, 0.5, 1) (3 valleys). Here k is in the reciprocal axes of the conventional cell. Valleys with a barrier of under 15 meV between them count as one.", "The undoped values hang on the gap, and the coefficient above all on the assumption that electrons and holes have the same relaxation time. At 300 and 600 K the gap is too wide for the sums to give them."]}, "run_times": {"this_property": ["r²SCAN single point, 2 runs (4 atoms): 4 s (64 k-points) and 6 s (256 k-points) on 4 vCPUs (AMD EPYC).", "r²SCAN single point with band energies, 2 runs (4 atoms, 64 k-points): 4 s (bands at 48 k-points) and 4 s (bands at 6 k-points) on 4 vCPUs (AMD EPYC).", "r²SCAN+SOC single point with band energies (4 atoms, 64 k-points, bands at 35 k-points): 13 s on 4 vCPUs (AMD EPYC).", "r²SCAN+SOC single point with band energies, 2 runs (4 atoms, 64 k-points): 8 s (bands at 78 k-points) and 8 s (bands at 88 k-points) on 16 vCPUs (AMD EPYC).", "BoltzTraP2, band interpolation and Boltzmann transport (4 atoms, 4 bands, 173 irreducible k-points): 5 s on 4 vCPUs (AMD EPYC).", "BoltzTraP2, band interpolation and search for valleys (4 atoms, 4 bands, 173 irreducible k-points): 3 s on 4 vCPUs (AMD EPYC).", "Together these used 6.9 vCPU-minutes."]}}